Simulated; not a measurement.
{"formula": "Sc3Pt3Al2", "space_group": "P6_3/mcm", "property": "relaxed structure and formation energy", "method": {"name": "r²SCAN", "program": "our DFT code", "known_error": "On alloys and other crystals with few anions or none in our tests, it missed measured formation enthalpies by 0.05 eV per atom and volumes by 1.5% on average. Its competing phases and elements may have used any of our builds. Put on one zero, their energies agreed within 0.13 meV per atom in nine of ten, but about one magnetic run in fifty ended in another state."}, "notes": ["A learned potential took the relaxation's first steps, and DFT finished it. No distortion of lower symmetry was looked for, except any that an order of spins or orbitals brings, so the crystal may be unstable against one.", "The values with spin–orbit coupling rest on a further run, with no atom moved. All the others leave it out. In our tests on six compounds, our DFT code and VASP differed by 0.01 eV per atom on average in the coupling's effect on the formation energy.", "The hull is built from a list of measured and predicted phases of these elements, in the same method. Most of those were relaxed by a learned potential and then loosely by DFT, which in a few left the potential's cell as it was.", "In our tests the cohesive energies of 22 transition metals missed by 0.4 eV per atom on average, and a compound carries its elements' errors in proportion.", "The states at the Fermi level are averaged over about 0.1 eV.", "The formation energy is relative to hcp Sc (ferromagnetic in r²SCAN, unlike the real metal; the moments lower that metal by about 40 meV per Sc atom), fcc Pt and fcc Al.", "Our list of phases has no other structure of this formula, so none was compared."], "structure": {"cell": {"a": 7.852, "c": 5.342}, "sites": [["Sc", "6g", 0.2674, 0, 0.25], ["Pt", "6g", 0.6074, 0, 0.25], ["Al", "4d", "1/3", "2/3", 0]], "relaxed_in": "r²SCAN", "before_relaxation": {"source": "a calculated one from the Alexandria database", "space_group": "P6_3/mcm", "cell": {"a": 7.886, "c": 5.352}, "sites": [["Sc", "6g", 0.2639, 0, 0.25], ["Pt", "6g", 0.6063, 0, 0.25], ["Al", "4d", "1/3", "2/3", 0]]}}, "values": {"formation_energy_eV_per_atom": -1.171, "energy_above_hull_meV_per_atom": 83, "cohesive_energy_eV_per_atom": 5.71, "band_gap_eV": 0.0, "states_at_fermi_level_per_eV_per_atom": 0.62, "unenhanced_sommerfeld_coefficient_mJ_per_K2_per_mol_of_atoms": 1.45, "density_g_per_cm3": 9.01, "volume_Å3_per_atom": 17.83, "magnetic_order": "none", "formation_energy_with_spin_orbit_eV_per_atom": -1.159, "band_gap_with_spin_orbit_eV": 0.0, "states_at_fermi_level_with_spin_orbit_per_eV_per_atom": 0.62, "dimensions_of_bonding": 3, "is_polar": false, "nearest_neighbours_Å": {"Al–Al": 2.67, "Sc–Pt": 2.67}, "neighbours": {"Sc": "5 Pt (1 at 2.67, 2 at 2.73 and 2 at 2.85 Å), 4 Al at 3.20 Å and 6 Sc (4 at 3.40 and 2 at 3.64 Å)", "Pt": "5 Sc (1 at 2.67, 2 at 2.73 and 2 at 2.85 Å), 4 Al at 2.76 Å and 2 Pt at 3.16 Å", "Al": "2 Al at 2.67 Å, 6 Pt at 2.76 Å and 6 Sc at 3.20 Å"}, "lowest_mixture_of_other_formulas": [{"formula": "ScPtAl", "space_group": "Pnma", "share_of_atoms": 0.75, "formation_energy_eV_per_atom": -1.232, "structure_is_by_analogy": true}, {"formula": "ScPt", "space_group": "Cmcm", "share_of_atoms": 0.25, "formation_energy_eV_per_atom": -1.32, "structure_is_from": "OQMD"}], "energy_above_that_mixture_meV_per_atom": 83}, "notes_on_the_results": {"notes": ["The ScPt in the mixture lies 15 meV per atom below a measured form, which is in space group Pm-3m (COD 1523662).", "No lower state came from starting with parallel or opposed spins."]}, "run_times": {"relaxation_and_ground_state": ["The learned potential PET-MAD, first guess at the structure, which DFT may not use (16 atoms): 22 s on 4 vCPUs (AMD EPYC).", "Our DFT code, r²SCAN single point, 9 runs (16 atoms): from 23 s (175 k-points, light settings) to 78 s (175 k-points, spin-polarised, light settings) on 4 vCPUs (Intel Xeon), summing to 5.7 min.", "Our DFT code, r²SCAN single point, 4 runs (spin-polarised, light settings): from 18 s (32 atoms, 100 k-points) to 26 s (32 atoms, 126 k-points) on 16 vCPUs, summing to 96 s.", "Our DFT code, r²SCAN relaxation (16 atoms, 175 k-points, 6 steps): 12 s on 16 vCPUs (Intel Xeon).", "Our DFT code, r²SCAN single point with band energies (16 atoms, 200 k-points, bands at 96 k-points): 34 s on 16 vCPUs (Intel Xeon).", "Our DFT code, r²SCAN single point with density of states (16 atoms, 96 k-points, 768-point k-mesh for the density of states): 22 s on 16 vCPUs (Intel Xeon).", "Our DFT code, r²SCAN+SOC single point with density of states (16 atoms, 96 k-points, 768-point k-mesh for the density of states): 42 s on 16 vCPUs (Intel Xeon).", "Together these used 79 vCPU-minutes."]}}